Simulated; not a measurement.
{"formula": "Rb2GeTe3", "space_group": "C2/m", "property": "Bader charges", "method": {"name": "r²SCAN+rVV10, with Bader's analysis of the density", "program": "our DFT code", "known_error": "In our tests on over 100 crystals, our DFT code's and VASP's mean charges of an element differed by 0.01 e in the median, and by about 0.3 e at most, in perchlorates, where our DFT code's match a calculation with all the electrons."}, "notes": ["Sites are numbered by element in the order of the structure's list, and are given only where an element's atoms differ by 0.05 e or more.", "A Bader charge is not an oxidation state: in a salt it's usually smaller, and in an alloy it also counts how the atoms share the space.", "Our own script averages the atoms' charges, and gives any maximum of the density on a bond between two like atoms of a non-metal or metalloid to those atoms.", "The values leave out spin–orbit coupling.", "The remaining notes are on the crystal's structure and ground state.", "Without spin–orbit coupling, a narrow gap in r²SCAN+rVV10 of a compound of Sb, Te, Hg or Tl can be too wide as well as too narrow.", "With spin–orbit coupling a gap in r²SCAN+rVV10 is usually too narrow, so it needn't be nearer the real one than the gap without."], "structure": {"cell": {"a": 14.567, "b": 7.576, "c": 10.563, "beta": 122.74}, "sites": [["Rb", "4i", 0.094, 0, 0.3764], ["Rb", "4i", 0.3084, 0, 0.1729], ["Ge", "4i", 0.3794, 0, 0.8103], ["Te", "4g", 0, 0.2437, 0], ["Te", "4i", 0.1922, 0, 0.7719], ["Te", "4i", 0.3937, 0, 0.5816]], "relaxed_in": "r²SCAN+rVV10", "starting_structure": "a calculated one, made by putting other elements into a structure from the Materials Project or the Crystallography Open Database and relaxing it with the learned potential PET-OMat"}, "values": {"mean_charges_e": {"Rb": 0.8, "Ge": 0.47, "Te": -0.69}, "charges_of_unlike_sites_e": {"Te1": -0.54, "Te2": -0.79, "Te3": -0.75}, "mean_basin_volumes_Å3": {"Rb": 31.3, "Ge": 20.6, "Te": 54.0}}, "ground_state": {"method": "r²SCAN+rVV10", "program": "our DFT code", "energy_above_hull_meV_per_atom": 23, "magnetic_order": "none"}, "run_times": {"this_property": ["Our DFT code, r²SCAN+rVV10 single point with Bader charges (12 atoms, 100 k-points): 22 s on 16 vCPUs (Intel Xeon)."]}}